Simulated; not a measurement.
{"formula": "C7H11NOS", "space_group": "P-1", "property": "relaxed structure and formation energy", "method": {"name": "r²SCAN+rVV10", "program": "dft", "known_error": "On molecular and organic crystals with hydrogen in our tests, none with a Hubbard U, it put 14 formation energies 0.1 eV per atom below their measured enthalpies, and made volumes 5% too small, on average. Its competing phases and elements may have used any of our builds. Put on one zero, their energies agreed within 0.13 meV per atom in nine of ten, but about one magnetic run in fifty ended in another state."}, "notes": ["The hull is built from a list of measured and predicted phases of these elements, in the same method. Most of those were relaxed by a learned potential and then loosely by DFT, which in a few left the potential's cell as it was.", "The formation energy leaves out zero-point energy, which matters with so much hydrogen, and in our tests those of compounds rich in N–H bonds lay 0.06 to 0.19 eV per atom below their measured enthalpies.", "The cohesive energy is relative to free atoms, and not to free molecules.", "An organic compound can lie far above the hull and still keep, since its bonds change only over high barriers.", "The groups are judged by their atoms' distances, and leave out bonds to metals.", "A label such as C1 counts that element's sites, in the structure's order.", "The formation energy is relative to graphite, H₂ molecules, O₂ molecules, N₂ molecules and orthorhombic S₈.", "Our list of phases has no other structure of this formula, so none was compared.", "In a crystal of molecules, the gap in r²SCAN+rVV10 was typically 35 to 45% narrower than by G₀W₀ in our tests."], "values": {"formation_energy_eV_per_atom": -0.227, "energy_above_hull_meV_per_atom": 103, "cohesive_energy_eV_per_atom": 4.53, "band_gap_eV": 4.2, "gap_is_direct": true, "least_direct_gap_eV": 4.2, "density_g_per_cm3": 1.49, "volume_Å3_per_atom": 8.36, "magnetic_order": "none", "covalent_groups_of_non_metals_per_formula_unit": {"C7H11NOS": 1}, "dimensions_of_bonding": 0, "is_polar": false, "nearest_neighbours_Å": {"H–N": 1.03, "C–H": 1.09, "C–O": 1.24, "C–S": 1.82}, "neighbours": {"C1": "2 H at 1.09 Å (107° apart) and 2 C at 1.51 and 1.53 Å (C–C–C 106°)", "C2": "1 H at 1.09 Å, 1 N at 1.45 Å and 2 C at 1.54 and 1.56 Å", "C3": "2 H at 1.09 Å (109° apart), 1 C at 1.53 Å and 1 S at 1.82 Å (C–C–S 105°)", "C4": "1 H at 1.09 Å and 3 C (2 at 1.53 and 1 at 1.56 Å)", "C5": "1 H at 1.10 Å, 2 C at 1.51 and 1.54 Å (C–C–C 115°) and 1 S at 1.83 Å", "C6": "1 O at 1.24 Å, 1 N at 1.34 Å (O–C–N 126°) and 1 C at 1.51 Å", "C7": "3 H at 1.09 Å and 1 C at 1.51 Å", "H1, H2, H3, H4, H5, H6, H7, H9, H10 and H11": "1 C at 1.09 to 1.10 Å", "H8": "1 N at 1.03 Å, facing 1 O at 1.80 Å (N–H···O 175°)", "O": "1 C at 1.24 Å", "N": "1 H at 1.03 Å and 2 C at 1.34 and 1.45 Å (C–N–C 115°)", "S": "2 C at 1.82 and 1.83 Å (88° apart)"}, "lowest_mixture_of_other_formulas": [{"formula": "CH4", "space_group": "I-43m", "share_of_atoms": 0.298, "formation_energy_eV_per_atom": -0.258, "structure_is_from": "the Materials Project"}, {"formula": "C", "share_of_atoms": 0.274}, {"formula": "(NH4)2S", "space_group": "Fm-3m", "share_of_atoms": 0.196, "formation_energy_eV_per_atom": -0.377, "structure_is_from": "OQMD"}, {"formula": "H2O", "space_group": "R-3", "share_of_atoms": 0.143, "formation_energy_eV_per_atom": -1.067, "structure_is_from": "the Materials Project"}, {"formula": "(NH4)2S5", "space_group": "P2_1/c", "share_of_atoms": 0.089, "formation_energy_eV_per_atom": -0.3, "structure_is_from": "the Materials Project"}], "energy_above_that_mixture_meV_per_atom": 103}, "measured": ["Measured at 292 K: a = 5.582 Å, b = 6.368 Å, c = 11.119 Å, α = 102.40°, β = 90.43° and γ = 101.60° (Mackay et al., Acta Crystallographica C, 1995; COD 2004322). The relaxed volume is 7.0% smaller. In the measured cell, the relaxed fractional coordinates put every atom but H within 0.09 Å of its measured place, and every H within 0.29 Å. A measured place of H is often rough, above all where it was found with X-rays, which hardly see H and put it too near the atom that it is bonded to.", "Measured: volume 8.99 Å³/atom (292 K, diffraction)."], "structure": {"cell": {"a": 5.44, "b": 6.192, "c": 10.877, "alpha": 102.76, "beta": 90.19, "gamma": 100.42}, "sites": [["C", "2i", 0.0387, 0.3434, 0.1602], ["C", "2i", 0.0622, 0.0467, 0.8138], ["C", "2i", 0.1287, 0.2528, 0.3722], ["C", "2i", 0.1309, 0.1788, 0.2281], ["C", "2i", 0.1862, 0.1093, 0.6963], ["C", "2i", 0.1995, 0.7838, 0.9119], ["C", "2i", 0.4397, 0.2629, 0.7212], ["H", "2i", -0.0248, 0.1862, 0.8626], ["H", "2i", -0.002, 0.4921, 0.2261], ["H", "2i", 0.0563, 0.1872, 0.6509], ["H", "2i", 0.171, 0.4042, 0.0944], ["H", "2i", 0.1842, 0.4346, 0.4064], ["H", "2i", 0.2504, 0.1693, 0.4184], ["H", "2i", 0.319, 0.1554, 0.2006], ["H", "2i", 0.3904, 0.114, 0.9431], ["H", "2i", 0.422, 0.8199, 0.2443], ["H", "2i", 0.4276, 0.4144, 0.7931], ["H", "2i", 0.4941, 0.6877, 0.3648], ["O", "2i", 0.3357, 0.704, 0.9746], ["N", "2i", 0.2382, 0.9974, 0.8992], ["S", "2i", 0.1914, 0.8387, 0.5882]], "relaxed_in": "r²SCAN+rVV10", "before_relaxation": {"source": "a measured one from the Crystallography Open Database", "space_group": "P-1", "cell": {"a": 5.582, "b": 6.368, "c": 11.119, "alpha": 102.4, "beta": 90.43, "gamma": 101.6}, "sites": [["C", "2i", 0.0304, 0.3429, 0.1603], ["C", "2i", 0.0665, 0.035, 0.8104], ["C", "2i", 0.1231, 0.262, 0.3695], ["C", "2i", 0.1237, 0.1872, 0.2294], ["C", "2i", 0.1854, 0.0965, 0.6946], ["C", "2i", 0.2003, 0.7847, 0.9108], ["C", "2i", 0.4336, 0.2511, 0.7174], ["H", "2i", 0.003, 0.152, 0.857], ["H", "2i", 0.018, 0.471, 0.204], ["H", "2i", 0.07, 0.178, 0.66], ["H", "2i", 0.126, 0.389, 0.105], ["H", "2i", 0.16, 0.428, 0.396], ["H", "2i", 0.241, 0.182, 0.407], ["H", "2i", 0.279, 0.174, 0.2], ["H", "2i", 0.376, 0.084, 0.929], ["H", "2i", 0.416, 0.83, 0.267], ["H", "2i", 0.446, 0.408, 0.777], ["H", "2i", 0.494, 0.715, 0.367], ["O", "2i", 0.3316, 0.7123, 0.9751], ["N", "2i", 0.2407, 0.9911, 0.8949], ["S", "2i", 0.1862, 0.837, 0.5905]]}}, "notes_on_the_results": {"notes": ["DFT reaches this structure both by itself and after a learned potential has taken the relaxation's first steps. No distortion of lower symmetry was looked for, except any that an order of spins or orbitals brings, so the crystal may be unstable against one.", "Its volume ends 7% smaller than in the measured structure from which it began. The calculation leaves out thermal and zero-point expansion.", "The strongest bonds, judged by their lengths, form separate C₇H₁₁ONS groups, and the shortest contact between those is H–O at 1.80 Å. Between atoms other than H it is O–N at 2.83 Å.", "No moments survive from a start with parallel spins.", "The band gap is direct, at the zone-boundary point k = (0.5, −0.5, 0.5). The valence bands are as high at the zone-boundary point k = (0.5, −0.5, 0), to within 0.01 eV. Here k is in the reciprocal axes of the conventional cell."]}, "run_times": {"relaxation_and_ground_state": ["The learned potential PET-MAD, first guess at the structure, which DFT may not use (42 atoms): 2.1 min on 4 vCPUs (AMD EPYC).", "r²SCAN+rVV10 single point, 2 runs (42 atoms, spin-polarised): 10 s (24 k-points) and 10 s (30 k-points) on 16 vCPUs (AMD EPYC).", "r²SCAN+rVV10 relaxation, 4 runs (42 atoms): from 11 s (18 k-points, 5 steps) to 23 s (24 k-points, 13 steps) on 16 vCPUs (AMD EPYC), summing to 61 s.", "r²SCAN+rVV10 single point with band energies, 3 runs (42 atoms, 30 k-points): from 8 s (bands at 45 k-points) to 15 s (bands at 140 k-points) on 16 vCPUs (AMD EPYC), summing to 32 s.", "Together these used 38 vCPU-minutes."]}}